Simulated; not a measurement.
{"formula": "SrAu2S2", "space_group": "I4_1/amd", "property": "point defect", "of": {"defect": "Au vacancy"}, "method": {"name": "HSE06 supercell at one k-point, with the atoms held where r²SCAN+rVV10 left them after a search in PBEsol, and corrected for its size", "program": "VASP 6.6.1, with our DFT code for the band gap and the permittivities, and pydefect 0.10.1 for the correction"}, "notes": ["Charges from +1 to −1 were calculated, in a supercell of 50 atoms whose images lie 11.6 Å apart. There, at one mean-value k-point, away from Γ, VASP relaxed eight defect structures with PBEsol, and then, with r²SCAN+rVV10, the best at each charge that the defect held. A relaxation stops, often at its first step in the second functional, once it is predicted to gain under 4 meV more in the first or 8 meV in the second, and that gain is counted. One that runs out of steps may have up to 50 meV left. The size correction (after Kumagai and Oba) uses a static permittivity of 10.6 to 13.2 by axis.", "Only the nearest neighbours are listed, so longer bonds may be left out.", "The remaining notes are on the crystal's structure and ground state.", "The gap in r²SCAN+rVV10 is typically 20 to 30% too narrow, by our tests.", "With spin–orbit coupling a gap in r²SCAN+rVV10 is usually too narrow, so it needn't be nearer the real one than the gap without."], "caution": "Some of these results are doubtful; see the notes after them.", "values": {"host_band_gap_eV": 2.43, "stable_charges": [1, -1], "transition_levels": [{"charges": "+1/-1", "above_valence_band_eV": 0.51, "below_conduction_band_eV": 1.91}]}, "structure": {"origin_choice": 2, "cell": {"a": 6.139, "c": 12.59}, "sites": [["Sr", "4a", 0, 0.75, 0.125], ["Au", "8d", 0, 0, 0.5], ["S", "8e", 0, 0.25, 0.1123]], "relaxed_in": "r²SCAN+rVV10", "starting_structure": "a calculated one, made by putting other elements into a structure from the Materials Project or the Crystallography Open Database and relaxing it with the learned potential PET-OMat"}, "ground_state": {"method": "r²SCAN+rVV10", "program": "our DFT code", "energy_above_hull_meV_per_atom": 6, "magnetic_order": "none"}, "notes_on_the_results": {"notes": ["VASP then ran HSE06 on three of the defect's structures and on the perfect cell, with the atoms held. Those are the states that were stable in r²SCAN or might become so, and the hybrid hasn't tested any other charge. The valence-band top is the perfect cell's highest level, moved by r²SCAN's step from its k-point to the true top, and the gap of 2.4 eV is HSE06's by our DFT code. These values leave out spin–orbit coupling, which narrows the ground state's gap by 0.19 eV.", "As the Fermi level rises through the gap, the defect's charge goes from +1 to −1. (+1/−1) lies 0.51 eV above the valence-band top and 1.91 eV below the conduction-band bottom. It takes more than one electron at once (negative U), and there the charge 0 lies 0.40 eV higher.", "Counting from the valence-band top, the study from r²SCAN+rVV10's energies, in the same gap, has (+1/−1) at 0.44 eV.", "At a charge of −1, its 2 nearest S (at first 2.32 Å away) move about 0.1 Å inwards. At a charge of +1, one S atom nearby moves 1.3 Å towards the site, and then has 1 S at 2.13 Å and 1 Au at 2.29 Å, while one other S atom moves 1.3 Å towards the site.", "HSE06 often makes so wide a gap too narrow, by a few tenths of an eV or, in the widest, by over 2 eV, so levels may lie further from one edge or both than is given, and one just inside the true gap may be missed."], "on_the_method": {"known_error": "This sort of defect wasn't checked systematically, but donors' levels deeper than 0.1 eV were 0.3 eV from measured ones on average, and anion vacancies' 0.5 eV."}}, "run_times": {"this_property": ["Our DFT code, r²SCAN single point, 2 runs (10 atoms): 11 s (36 k-points) and 11 s (144 k-points) on 4 vCPUs (AMD EPYC).", "Our DFT code, r²SCAN single point with band energies, 2 runs (10 atoms, 36 k-points): 9 s (bands at 19 k-points) and 16 s (bands at 49 k-points) on 4 vCPUs (AMD EPYC).", "Our DFT code, HSE06 single point with band energies (10 atoms, 75 k-points, bands at 2 k-points): 58 s on 16 vCPUs (AMD EPYC).", "Our DFT code, r²SCAN single point with band energies (10 atoms, 75 k-points, bands at 4 k-points): 7 s on 4 vCPUs (AMD EPYC).", "Our DFT code, r²SCAN DFPT Γ-point phonons, permittivity and Born charges with their ground state (10 atoms, 75 k-points, further k-points of its own for the field's response): 44 s on 16 vCPUs (AMD EPYC).", "pydefect, finite-size charge corrections, 12 runs: 1 to 4 s each on 4 vCPUs, summing to 26 s.", "Its runs, timed or not, include those on the perfect crystal, and the semilocal search for the defect's structures."]}}